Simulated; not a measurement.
{"property": "the formation energy and dipole of a step, from a vicinal face", "crystal": "fcc Ir", "terrace": "(111)", "step": "the open step along [11-2]", "vicinal_face": "(354)", "PBEsol_sizes_ang": {"terraces' width": 10.85, "step's period": 4.7, "step's height": 2.21}, "series": ["The open step along [11-2] on Ir(111), by the terraces' width", "The open step along [11-2] between (111) terraces, on the (354) faces of fcc crystals, by the crystal"], "method": "Plane-wave PAW DFT in VASP 6.6.1, in r²SCAN+rVV10, PBEsol, RPBE and LDA, with the dataset Ir (made for PBE), a cutoff of 400 eV and 0.3 eV of first-order Methfessel–Paxton smearing, from which the energies are extrapolated to none. In rVV10, b is 11.95. PBEsol relaxed the atoms, keeping their symmetry, until no force passed 0.005 eV/Å, with rough real-space projectors and 16 k-points in the whole zone. Each method's energy is a single point on that structure, stretched to the method's own bulk lattice, on 72 k-points in PBEsol and as dense a mesh in the others. Each slab's energy includes a small correction for the truncation of its Ewald sum. The runs have no spin. There is no spin–orbit, zero-point or thermal term. No reconstruction was tried, though some real faces and edges have one.", "definitions": "A vicinal face is a regular staircase of terraces and steps, each one layer high. The step's energy is the face's energy less that of its terraces, for each period or length of step, so it includes the steps' interaction at this spacing. The terraces' part is read from a straight line through the energies of relaxed flat slabs of 4 to 12 layers, whose single points have 1681 k-points, at as many Ir atoms for the area projected on the terrace. That fit, and the mean that gives the terrace's work function, weight the thicker slabs more. The dipole is the fall in the work function from the flat terrace's, times the face's area for each period of step and the vacuum's permittivity, and is positive with its positive end outward. Each slab was cut from the bulk crystal with a centre of inversion, so that its two faces are alike, and no atom is held. Lengths are in Å, and atoms are listed from the outermost in. Neighbours are those within 3.25 Å as cut. An atom's move and the mean change in its distances to them are from the slab as cut. Its d centre is the mean energy of its filled d states, relative to the Fermi level.", "known_errors": "This method missed our check against 13 measured step energies, some of which are free energies at high temperature. r²SCAN+rVV10's median error was 17% (PBEsol 11%, LDA 14%, RPBE 41%), within our mark of 20%, but only 61% of clearly different pairs came in the right order, where we asked for 80%. Its eight values on Cu, Ag, Pt and Pb were all within 20%, and two on TiN(100) within 31%. On Nb(110) it was five times the measured value, whose surface probably held oxygen. Its dipoles were 28% under the measured one on Cu(111), and 76% under on Pt(111). In PBEsol tests, steps' energies on Cu(111), Cu(100), Ru(0001), Mo(110) and Ir(111) stayed within ±1.5% in slabs 16 to 24 Å thick. Al's were up to 17% higher at 18 Å than at 24 Å with a denser k-mesh and wider smearing, and their dipoles were up to 3.5 times as large, or of the other sign. From 24 to 36 Å, four of Al's then stayed within ±3%, though their dipoles still moved by 10 to 28%. One on Ir(110) varied by ±9% from 18 to 30 Å, one on Pb(100) by ±10% from 18 to 24 Å, and one on Pb(111) by ±13% from 18 to 36 Å. On wide terraces of Cu and Ag, a k-mesh 1.7 times as dense each way moved them by 1 to 3%. Relaxing in each method moved those on Cu, Ru, Mo and TiN(100) by at most 0.5%. None of 13 steps found a lower structure when shaken in a cell twice as long.", "step_energy_meV_per_period": {"r²SCAN+rVV10": 1401, "PBEsol": 1414, "RPBE": 1156, "LDA": 1459}, "step_energy_meV_per_ang": {"r²SCAN+rVV10": 297.4, "PBEsol": 301.1, "RPBE": 242.8, "LDA": 311.3}, "agreement": "The methods agree on its sign, and their range is 22% of their mean.", "changes_in_PBEsol's_energy_per_period_in_numerical_checks": {"a slab about 13 Å thick in place of 18": "+19 meV (1%)", "a k-mesh about 1.25 times as coarse each way": "+6 meV (0%)", "the two flat slabs of the nearest thicknesses in place of the line through all": "+6 meV (0%)"}, "trial_with_spin": "In r²SCAN+rVV10, on the relaxation's k-mesh and begun with 1 μB on each transition-metal atom, the thinner slab kept no moment over 0.05 μB.", "vicinal_face's_surface_energy_J_per_m2": {"r²SCAN+rVV10": 3.251, "PBEsol": 3.049, "RPBE": 2.371, "LDA": 3.2}, "vicinal_face's_work_function_eV": {"r²SCAN+rVV10": 5.36, "PBEsol": 5.37, "RPBE": 5.11, "LDA": 5.6}, "step_dipole_debye_per_period": {"r²SCAN+rVV10": 0.374, "PBEsol": 0.359, "RPBE": 0.349, "LDA": 0.347}, "change_in_PBEsol's_dipole_on_the_thinner_slab": "+0.020 debye (6%)", "in_PBEsol": {"missing_neighbours_per_period_beyond_the_terraces'": 4.0, "estimate_from_the_terrace's_energy_and_square_roots_of_neighbour_counts_meV_per_period": 1616, "fall_in_the_step's_energy_by_relaxation_meV_per_period": 309, "slab": {"face": "(354)", "atoms": {"Ir": 65}, "thickness_in_the_terrace's_layers": 8.1, "cell_ang": [[4.697, 0.0, 0.0], [-1.566, 11.072, 0.0], [0.0, 0.0, 29.4]], "upper_face's_atoms_that_lack_neighbours": ["Ir at 0.00 9.16 23.22; 6 neighbours; moved by +0.00 -0.14 -0.16; bonds -3.3%; d centre -2.77 eV", "Ir at 2.35 7.94 23.00; 8 neighbours; moved by +0.00 -0.03 -0.11; bonds -1.5%; d centre -3.08 eV", "Ir at 0.01 6.61 22.75; 9 neighbours; moved by +0.01 -0.03 -0.08; bonds -1.2%; d centre -3.22 eV", "Ir at 2.34 5.31 22.48; 9 neighbours; moved by -0.01 -0.01 -0.08; bonds -0.9%; d centre -3.21 eV", "Ir at 0.00 4.01 22.22; 9 neighbours; moved by +0.00 +0.02 -0.07; bonds -0.9%; d centre -3.21 eV", "Ir at 2.34 2.68 21.96; 9 neighbours; moved by -0.01 +0.02 -0.06; bonds -0.8%; d centre -3.20 eV", "Ir at -0.02 1.36 21.71; 9 neighbours; moved by -0.02 +0.04 -0.05; bonds -0.8%; d centre -3.21 eV", "Ir at 2.34 0.02 21.52; 10 neighbours; moved by -0.01 +0.02 +0.04; bonds +0.0%; d centre -3.31 eV", "Ir at 3.11 9.80 21.26; 11 neighbours; moved by -0.02 +0.06 +0.05; bonds -0.1%; d centre -3.61 eV"]}}, "terrace's_surface_energy_J_per_m2": {"r²SCAN+rVV10": 2.881, "PBEsol": 2.668, "RPBE": 2.066, "LDA": 2.805}, "terrace's_work_function_eV": {"r²SCAN+rVV10": 5.63, "PBEsol": 5.63, "RPBE": 5.35, "LDA": 5.86}, "bulk_lattices_ang": {"r²SCAN+rVV10": {"a": 3.848}, "PBEsol": {"a": 3.835}, "RPBE": {"a": 3.888}, "LDA": {"a": 3.826}}, "run_times": ["r²SCAN+rVV10 fit of a bulk lattice, in VASP (1 atoms): 113 s on 16 vCPUs (AMD EPYC).", "PBEsol fit of a bulk lattice, in VASP (1 atoms): 34 s on 16 vCPUs (AMD EPYC).", "RPBE fit of a bulk lattice, in VASP (1 atoms): 33 s on 16 vCPUs (AMD EPYC).", "LDA fit of a bulk lattice, in VASP (1 atoms): 56 s on 16 vCPUs (AMD EPYC).", "PBEsol relaxation of a slab, in VASP, 2 runs (47 to 65 atoms): 517 to 1,860 s each on 32 vCPUs (AMD EPYC).", "r²SCAN+rVV10 single point of a slab, in VASP, 2 runs (47 to 65 atoms): 1,039 to 6,963 s each on 32 vCPUs (AMD EPYC, Intel Xeon).", "PBEsol relaxation of a slab, in VASP, 9 runs (4 to 12 atoms): 45 to 435 s each on 16 vCPUs (AMD EPYC, Intel Xeon).", "r²SCAN+rVV10 single point of a slab, in VASP, 9 runs (4 to 12 atoms): 92 to 1,298 s each on 16 vCPUs (AMD EPYC, Intel Xeon).", "PBEsol single point of a slab, in VASP, 4 runs (47 to 65 atoms): 2,216 to 7,066 s each on 32 vCPUs (AMD EPYC).", "PBEsol single point of a slab, in VASP, 13 runs (4 to 12 atoms): 43 to 343 s each on 16 vCPUs (AMD EPYC, Intel Xeon).", "RPBE single point of a slab, in VASP, 2 runs (65 atoms): 3,534 to 4,784 s each on 32 vCPUs (AMD EPYC).", "RPBE single point of a slab, in VASP, 10 runs (4 to 12 atoms): 36 to 420 s each on 16 vCPUs (AMD EPYC, Intel Xeon).", "LDA single point of a slab, in VASP, 2 runs (65 atoms): 3,481 to 4,884 s each on 32 vCPUs (AMD EPYC).", "LDA single point of a slab, in VASP, 14 runs (4 to 12 atoms): 27 to 483 s each on 16 vCPUs (AMD EPYC, Intel Xeon)."]}